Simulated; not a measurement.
{"formula": "Ni14CuAl", "space_group": "Amm2", "property": "electric field gradients and quadrupole couplings", "method": {"name": "r²SCAN", "program": "our DFT code", "known_error": "In our tests on 74 crystals, none a known magnet or with a U, 83 quadrupole couplings lay typically 10% from the measured ones, but small ones can be far off, and in four salts with nearly degenerate d orbitals Fe's Mössbauer splittings were mostly 1.6 to 3 times too large."}, "notes": ["The gradients are for atoms at rest. Vzz is the tensor's principal value of largest size. A coupling is the size of eQVzz/h, for the isotope's tabulated quadrupole moment Q (Stone, IAEA, INDC(NDS)-0833, 2021). A site's number counts its element's sites in the structure's order.", "The gradients are those of the magnetic state, whose order, uneven filling of the orbitals or slight distortion can give a site a gradient or an asymmetry that the structure's symmetry forbids. Where it makes a site's atoms differ, the largest is given. An NQR line leaves out the hyperfine field of that order, which would split it.", "The remaining notes are on the crystal's structure and ground state.", "r²SCAN can give a metal moments that are too large, or that the real one lacks, and can choose the wrong order."], "caution": "Some of these results are doubtful; see the notes after them.", "values": {"sites": {"Ni1": {"Vzz_1e21_V_per_m2": 2.02, "asymmetry": 0.38, "isotope": "61Ni", "quadrupole_coupling_size_MHz": 7.92, "highest_NQR_line_MHz": 4.05}, "Ni2": {"Vzz_1e21_V_per_m2": -0.71, "asymmetry": 0.86, "isotope": "61Ni", "quadrupole_coupling_size_MHz": 2.77, "highest_NQR_line_MHz": 1.54}, "Ni3": {"Vzz_1e21_V_per_m2": 0.66, "asymmetry": 0.89, "isotope": "61Ni", "quadrupole_coupling_size_MHz": 2.58, "highest_NQR_line_MHz": 1.45}, "Ni4": {"Vzz_1e21_V_per_m2": -1.18, "asymmetry": 0.65, "isotope": "61Ni", "quadrupole_coupling_size_MHz": 4.64, "highest_NQR_line_MHz": 2.48}, "Ni5": {"Vzz_1e21_V_per_m2": -0.95, "asymmetry": 0.49, "isotope": "61Ni", "quadrupole_coupling_size_MHz": 3.72, "highest_NQR_line_MHz": 1.93}, "Ni6": {"Vzz_1e21_V_per_m2": -2.0, "asymmetry": 0.31, "isotope": "61Ni", "quadrupole_coupling_size_MHz": 7.84, "highest_NQR_line_MHz": 3.98}, "Ni7": {"Vzz_1e21_V_per_m2": -1.6, "asymmetry": 0.86, "isotope": "61Ni", "quadrupole_coupling_size_MHz": 6.28, "highest_NQR_line_MHz": 3.51}, "Cu": {"Vzz_1e21_V_per_m2": 2.94, "asymmetry": 0.4, "Vzz_axis": "along b (towards a neighbouring Al)", "isotope": "63Cu", "quadrupole_coupling_size_MHz": 15.7, "highest_NQR_line_MHz": 8.03}, "Al": {"Vzz_1e21_V_per_m2": 0.52, "asymmetry": 0.09, "isotope": "27Al", "quadrupole_coupling_size_MHz": 1.86, "highest_NQR_line_MHz": 0.556}}}, "structure": {"cell": {"a": 8.102, "b": 4.944, "c": 8.55}, "sites": [["Ni", "2a", 0, 0, 0], ["Ni", "2a", 0, 0, 0.5001], ["Ni", "4c", 0.2493, 0, 0.1661], ["Ni", "4c", 0.2491, 0, 0.666], ["Ni", "4d", 0, 0.25, 0.2492], ["Ni", "4e", 0.5, 0.249, 0.5826], ["Ni", "8f", 0.2476, 0.2497, 0.4167], ["Cu", "2b", 0.5, 0, 0.8336], ["Al", "2b", 0.5, 0, 0.3333]], "relaxed_in": "r²SCAN", "starting_structure": "a calculated one from the Alexandria database"}, "ground_state": {"method": "r²SCAN", "program": "our DFT code", "energy_above_hull_meV_per_atom": 44, "magnetic_order": "ferromagnetic"}, "notes_on_the_results": {"notes": ["By Löwdin's projections, Cu's d orbitals hold 9.73 electrons, and dxy + dx²−y² − (dxz + dyz)/2 − dz² is +0.03, with z along the axis of Vzz. These counts move charge from anions to cations, so they compare only between sites with like neighbours, and to about 0.03 electron. A positive imbalance makes Vzz more positive, but uneven p orbitals, which aren't counted, often outweigh it.", "The gradient at Ni1, Ni2, Ni3, Ni4, Ni5, Ni6 and Ni7 is less sure than the known error says. In our repeats of gradients over 0.3 × 10²¹ V/m² that passed our other checks, our DFT code's and VASP's sizes differed by over a quarter at 17 of 48 sites of Ni and 12 of 44 of Ir, against 4% of all others.", "At Ni1, Ni2, Ni3, Ni4, Ni5, Ni6, Ni7 and Al, a coarser mesh of k-points may change the gradient by up to a quarter, or by 0.04 × 10²¹ V/m² where it is small.", "Where the asymmetry is near 1, Vzz's sign and axis say little."]}, "run_times": {"this_property": ["Our DFT code, r²SCAN single point with electric field gradients, 2 runs (16 atoms, spin-polarised): 5.5 min (480 k-points) and 9.8 min (1,080 k-points) on 16 vCPUs (Intel Xeon).", "Our DFT code, r²SCAN single point (16 atoms, 1,296 k-points, spin-polarised): 11 min on 16 vCPUs (Intel Xeon).", "Together these used 7.1 vCPU-hours."]}}